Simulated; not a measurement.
{"formula": "SrLa2Te4", "space_group": "I-42d", "property": "electric field gradients and quadrupole couplings", "method": {"name": "r²SCAN+rVV10", "program": "dft", "known_error": "In our tests on 74 crystals, 83 quadrupole couplings of various elements lay typically 10% from the measured ones, and within 25% four times in five, though small ones can be far off."}, "notes": ["The gradients are for atoms at rest. Vzz is the tensor's principal value of largest size. A coupling is the size of eQVzz/h, for the isotope's tabulated quadrupole moment Q (Stone, IAEA, INDC(NDS)-0833, 2021).", "Spin–orbit coupling is left out, which can move the gradients at and beside Te. In our tests it moved some heavy elements' by next to nothing, and Bi's in Bi₂Se₃ by over half.", "The remaining notes are on the crystal's structure and ground state.", "The gap in r²SCAN+rVV10 is typically 20 to 30% too narrow, by our tests.", "With spin–orbit coupling a gap in r²SCAN+rVV10 is usually too narrow, so it needn't be nearer the real one than the gap without."], "structure": {"cell": {"a": 9.743, "c": 9.747}, "sites": [["Sr", "4a", 0, 0, 0], ["La", "8d", 0.3722, 0.25, 0.125], ["Te", "16e", 0.0759, 0.1741, 0.3049]], "relaxed_in": "r²SCAN+rVV10", "starting_structure": "a calculated one, made by putting other elements into a structure from the Materials Project or the Crystallography Open Database and relaxing it with the learned potential PET-OMat"}, "values": {"sites": {"Sr": {"Vzz_1e21_V_per_m2": 2.24, "asymmetry": 0.0, "isotope": "87Sr", "quadrupole_coupling_size_MHz": 16.5, "highest_NQR_line_MHz": 2.75}, "La": {"Vzz_1e21_V_per_m2": 5.11, "asymmetry": 0.45, "Vzz_axis": "at right angles to c", "isotope": "139La", "quadrupole_coupling_size_MHz": 25.4, "highest_NQR_line_MHz": 5.33}, "Te": {"Vzz_1e21_V_per_m2": -4.5, "asymmetry": 0.68}}}, "ground_state": {"method": "r²SCAN+rVV10", "program": "dft", "energy_above_hull_meV_per_atom": 0, "magnetic_order": "none"}, "run_times": {"this_property": ["r²SCAN+rVV10 single point with electric field gradients (14 atoms, 5×5×5 k-mesh): 39 s on 4 vCPUs (AMD EPYC)."]}}